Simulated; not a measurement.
{"formula": "K4CeAc3S8", "space_group": "R-3m", "property": "orbital make-up of the electronic states", "method": {"name": "r²SCAN+rVV10, with Löwdin's projections of the states", "program": "our DFT code", "known_error": "In our tests on 61 crystals, our DFT code and VASP agreed within 0.05 eV on a centre and 1 point on a share nine times in ten, but another choice of orbitals often changes a share by 10 to 60% of itself, and typically moves a centre by 0.1 eV, or by 0.3 for an early metal's d and 0.7 for a metal's p."}, "notes": ["Our DFT code projects the states on free atoms' orbitals, made orthogonal by Löwdin's method, and our own script averages over energy, so counts and shares are approximate.", "A shell's centre is the mean energy of the middle 80% of its filled states, over all its element's atoms, and its marks are the means around their 10% and 90% points. Its count includes its share of the bonds, so a formally empty shell has one too.", "Energies are from the valence-band top, and states are counted down to −12 eV, or −17 for K 3p, Ce 5d, Ac 6d and S 3p. A shell may have gaps between its marks, so its centre is a mean and needn't be a level. Weight in a distant band can pull a mark far out, and the centre too.", "The shares of the highest filled and the lowest empty state are means over any states that are degenerate with them. Those within 0.3 eV can differ, since a flatter band nearby can outweigh that state.", "The rest of the states lies in shells that aren't named, such as most elements' outer s, or in no orbital, as between the atoms. Most metals' empty p shells aren't projected on, so their neighbours' counts and shares take in part of that weight.", "The d shells of Ce and Ac are wide enough to take in part of the neighbours' states, so their weight in the filled states can be too high.", "The f shell of Ac is empty in the free atom, so its count is mixed in from other states, and its weight in the filled states depends much on the projection.", "These states are calculated without spin–orbit coupling, which would split Ce 4f.", "The remaining notes are on the crystal's structure and ground state.", "r²SCAN leaves the 4f electron of trivalent Ce at the Fermi level, which can make an insulator a metal. A partly filled 4f shell has several states in r²SCAN, and a calculation can end in one that is up to 0.1 eV per atom above the lowest.", "r²SCAN+rVV10 can choose the wrong magnetic order, or give one to a crystal that really has none."], "caution": "The crystal's structure or ground state is in some doubt; see the notes after the results.", "values": {"filled_shells": {"K 3p": {"electrons_per_atom": 6.0, "centre_eV": -14.26, "lower_mark_eV": -14.5, "upper_mark_eV": -14.1}, "Ce 5d": {"electrons_per_atom": 1.7, "centre_eV": null, "lower_mark_eV": null, "upper_mark_eV": -2.5}, "Ce 4f": {"electrons_per_atom": 1.2, "centre_eV": -0.26, "lower_mark_eV": -2.3, "upper_mark_eV": 0.0}, "Ac 6d": {"electrons_per_atom": 1.8, "centre_eV": null, "lower_mark_eV": null, "upper_mark_eV": -2.5}, "Ac 5f": {"electrons_per_atom": 0.4, "centre_eV": -2.81, "lower_mark_eV": -8.4, "upper_mark_eV": -2.1}, "S 3p": {"electrons_per_atom": 4.8, "centre_eV": -2.78, "lower_mark_eV": -3.7, "upper_mark_eV": -2.1}}, "shares_within_0.3_eV_of_the_valence_band_top_percent": {"Ce 4f": 99}, "shares_within_0.3_eV_of_the_conduction_band_bottom_percent": {"Ce 4f": 84, "Ac 6d": 8, "S 3p": 3, "Ce 5d": 2, "Ac 5f": 1, "the rest": 3}, "shares_of_the_highest_filled_state_percent": {"Ce 4f": 100}, "shares_of_the_lowest_empty_state_percent": {"Ce 4f": 89, "Ac 6d": 8, "S 3p": 1, "Ac 5f": 1, "the rest": 2}, "other_spins_edge_below_the_valence_band_top_eV": 1.95, "other_spins_edge_above_the_conduction_band_bottom_eV": 0.11, "top_and_bottom_have_opposite_spins": false}, "structure": {"cell": {"a": 8.728, "c": 21.837}, "sites": [["K", "3a", 0, 0, 0], ["K", "9e", 0.5, 0, 0], ["Ce", "3b", 0, 0, 0.5], ["Ac", "9d", 0.5, 0, 0.5], ["S", "6c", 0, 0, 0.24], ["S", "18h", 0.1622, 0.8378, 0.5716]], "relaxed_in": "r²SCAN+rVV10", "starting_structure": "a calculated one from the Alexandria database"}, "ground_state": {"method": "r²SCAN+rVV10", "program": "our DFT code", "energy_above_hull_meV_per_atom": 5, "magnetic_order": "ferromagnetic", "kind_of_order_is_decided_in_this_method": false}, "notes_on_the_results": {"notes": ["Part of Ce 5d lies far down, among the s bands, which pull its lower mark down to −12.4 eV, and can pull its centre too, which comes out at −4.12 eV, so neither is given as a value.", "Part of Ac 6d lies far down, among the s bands, which pull its lower mark down to −12.7 eV, and can pull its centre too, which comes out at −4.64 eV, so neither is given as a value.", "The highest energy at which K 3p holds most of the states is −14.10 eV, and the next band begins 1.15 eV above that.", "The remaining notes are on the crystal's structure and ground state.", "The magnetic order is undecided, since the lowest states are too close to rank with confidence. The spins lie 8.7 Å or more apart and hardly couple, so they would be paramagnetic at all but the lowest temperatures.", "Beside the open 4f shell of trivalent Ce, the gap in r²SCAN+rVV10 usually opens at the 4f levels, and one of this size was typically a third of HSE06's in our tests."]}, "run_times": {"this_property": ["Our DFT code, r²SCAN+rVV10 single point with density of states (16 atoms, 4×4×4 k-mesh, 8×8×8 k-mesh for the density of states, spin-polarised): 2.7 min on 16 vCPUs (Intel Xeon)."]}}